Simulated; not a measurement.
{"formula": "MgS", "space_group": "F-43m", "property": "point defect", "of": {"defect": "Pr on Mg's site"}, "method": {"name": "HSE06 supercell at one k-point, with the atoms held where r²SCAN left them after a search in PBEsol, and corrected for its size, with the 4f electrons of Pr held in the core, as many as Pr³⁺ has", "program": "VASP 6.6.1, with our DFT code for the band gap and the permittivities, and pydefect 0.10.1 for the correction", "known_error": "This sort of defect wasn't checked systematically, but donors' levels deeper than 0.1 eV were 0.3 eV from measured ones on average, and anion vacancies' 0.5 eV; any level at which the 4f shell of Pr gains or loses an electron is missing, and so is any charge that needs one."}, "notes": ["The 4f electrons of Pr are held in the core, so any band edge, level or trapping that they would bring is left out.", "Only the nearest neighbours are listed, so longer bonds may be left out.", "The remaining notes are on the crystal's structure and ground state.", "The gap in r²SCAN is typically 20 to 30% too narrow, by our tests."], "caution": "Some of these results are doubtful; see the notes after them.", "values": {"host_band_gap_eV": 4.53, "stable_charges": [1, 0], "further_charges_may_be_stable": true, "transition_levels": [{"charges": "+1/0", "above_valence_band_eV": null, "below_conduction_band_eV": null}]}, "structure": {"cell": {"a": 5.663}, "sites": [["Mg", "4a", 0, 0, 0], ["S", "4c", 0.25, 0.25, 0.25]], "relaxed_in": "r²SCAN", "starting_structure": "a calculated one from the Open Quantum Materials Database"}, "ground_state": {"method": "r²SCAN", "program": "our DFT code", "energy_above_hull_meV_per_atom": 31, "magnetic_order": "none"}, "notes_on_the_results": {"notes": ["Charges from +1 to −3 were calculated, in a supercell of 54 atoms whose images lie 12.0 Å apart. There, at one mean-value k-point, away from Γ, VASP relaxed 18 defect structures with PBEsol, and then, with r²SCAN, the best at each charge that the defect held. A relaxation stops, often at its first step in the second functional, once it is predicted to gain under 4 meV more in the first or 8 meV in the second, and that gain is counted. One that runs out of steps may have up to 50 meV left. The size correction (after Kumagai and Oba) uses a static permittivity of 6.2.", "VASP then ran HSE06 on three of the defect's structures and on the perfect cell, with the atoms held. Those are the states that were stable in r²SCAN or might become so, and the hybrid hasn't tested any other charge. The valence-band top is the perfect cell's highest level, moved by r²SCAN's step from its k-point to the true top, and the gap of 4.5 eV is HSE06's by our DFT code.", "As the Fermi level rises through the gap, the defect's charge goes from +1 to 0. (+1/0) isn't settled: at a charge of 0, the study in r²SCAN, with self-interaction taken out, traps its electron, and the hybrid binds it less than that study does, and by under 0.6 eV if at all, on a structure from that study. It isn't known whether the defect can turn negative.", "Counting from the valence-band top, the study from r²SCAN's energies, in the same gap, has (+1/0) at 3.58 eV. That study's energy at a charge of 0 isn't plain r²SCAN's, whose self-interaction tends to spread a carrier. The trapped electron's energy is taken from its orbital, as calculated in the same structure without that carrier.", "At a charge of +1, it has 4 S at 2.72 Å, where Mg had 4 S at 2.45 Å.", "With self-interaction taken out, the study in r²SCAN traps an electron 0.94 eV from the conduction-band bottom, at a charge of 0. Methods can differ by half an eV or more on such a carrier, even on one structure.", "These further numbers aren't settled. A state at a charge of 0 isn't counted, since a carrier is bound less than in r²SCAN with its self-interaction taken out. If it is counted, then by HSE06's own states, at +1 and 0, (+1/0) lies 0.48 eV below the conduction-band bottom.", "No starting structure put a second electron into the first one's distortion, so a state with two may lie lower than any here, which would deepen its level or add one.", "HSE06 often makes so wide a gap too narrow, by a few tenths of an eV or, in the widest, by over 2 eV, so levels may lie further from one edge or both than is given, and one just inside the true gap may be missed.", "The remaining notes are on the crystal's structure and ground state.", "The crystal lies 31 meV per atom above another structure of this formula, a measured one (COD 9008672) in space group Fm-3m."]}, "run_times": {"this_property": ["Our DFT code, r²SCAN single point (2 atoms, 6×6×6 k-mesh): 3 s on 4 vCPUs (Intel Xeon Platinum 8488C).", "Our DFT code, HSE06 single point with band energies (2 atoms, 5×5×5 k-mesh, bands at 2 k-points): 6 s on 16 vCPUs (AMD EPYC).", "Our DFT code, r²SCAN single point with band energies (2 atoms, 7×7×7 k-mesh, bands at 4 k-points): 3 s on 4 vCPUs (AMD EPYC 9R45).", "Our DFT code, r²SCAN DFPT Γ-point phonons, permittivity and Born charges with their ground state (2 atoms, 6×6×6 k-mesh, further k-points of its own for the field's response): 6 s on 4 vCPUs (Intel Xeon 6975P-C).", "pydefect, finite-size charge corrections, 28 runs: 2 to 4 s each on 4 vCPUs (AMD EPYC), summing to 62 s.", "Its runs, timed or not, include those on the perfect crystal, and the semilocal search for the defect's structures."]}}